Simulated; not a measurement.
{"formula": "Pd4Pt4Ag", "space_group": "I4/mmm", "property": "optical response and colour of a metal", "method": {"name": "r²SCAN", "program": "dft", "known_error": "In our tests on 21 metals, its reflectance near 633 nm missed the measured one by 4 percentage points in the median, but by 19 to 28 in copper, TiN and AuAl₂, and in an earlier test by 38 in VN."}, "notes": ["The spectrum is that of independent particles, without local fields or spin–orbit coupling. The free electrons' damping isn't calculated, but taken as 0.1 eV. The transitions between bands are smeared by 0.1 eV, and their lifetimes, which would smooth peaks and dips, are left out.", "A reflectance is a flat surface's at normal incidence, and the colour is that of its mirror reflection in daylight. They and ε are means over polarisations. The film is free-standing and has that mean ε, and the sunlight is AM1.5G. The sphere is far smaller than the wavelength, and a value for a range is a mean over photon energy.", "The lowest plasmon is taken as the first energy at which ε₁ rises through zero with an ε₂ under 2, or under 5 if that zero is sharp."], "structure": {"cell": {"a": 8.409, "c": 3.885}, "sites": [["Pd", "8h", 0.3327, 0.3327, 0], ["Pt", "8i", 0.3349, 0, 0], ["Ag", "2a", 0, 0, 0]], "relaxed_in": "r²SCAN", "starting_structure": "a calculated one from the Alexandria database"}, "values": {"unscreened_plasma_energy_of_free_electrons_eV": 5.67, "polarisation_of_plasmon_and_onset": "none, as they are those of the mean ε", "lowest_plasmon_eV": null, "interband_onset_eV": null, "reflectance_percent": {"450 nm": 68, "550 nm": 72, "633 nm": 75, "650 nm": 76}, "permittivity_at_633_nm": {"ε1": -19, "ε2": 19}, "interband_ε2": {"0.5 eV": 143, "0.75 eV": 80, "1 eV": 52, "1.25 eV": 39, "1.5 eV": 28, "2 eV": 18, "3 eV": 10, "5 eV": 4.4}, "plasmonic_quality_−ε1/ε2_at_633_nm": 1.0, "colour_CIELAB": {"L*": 88, "a*": 1, "b*": 4, "C*": 4}, "sunlight_absorbed_by_an_opaque_piece_percent": 22, "daylight_through_a_10_nm_film_percent": 21, "width_of_hyperbolic_range_eV": 0.0, "absorption_of_a_small_sphere_in_water_um2_per_um3": {"400 to 700 nm": 14, "700 to 1350 nm": 2.3}, "mean_interband_ε2_from_800_to_2500_nm": 61}, "ground_state": {"method": "r²SCAN", "program": "dft", "energy_above_hull_meV_per_atom": 31, "magnetic_order": "none"}, "notes_on_the_results": {"notes": ["The free electrons' plasma energy is 5.67 eV (5.6 across c and 5.7 along c). The mean ε₁ first rises through zero at 7.28 eV, but with an ε₂ of 3.0 that is too damped to count as a plasmon. With such a loss a zero counts only if its width is under a fifth of its energy, and this one's width is more than that energy. The mean ε has no plasmon up to 24 eV.", "The mean ε₂ of the transitions between bands is already over 1 at 0.3 eV, the lowest energy that is looked at, so no onset is given.", "At 633 nm, depending on the polarisation, it reflects 74% across c and 77% along c, a contrast of 3 points.", "The absorption of a small sphere of it in water has no strong, clear peak between 0.5 and 5 eV, but rises to 113 μm² per μm³ by 5 eV. The sphere's plasmon needs ε₁ near −3.5 and a small ε₂.", "From 7.22 eV to 7.29 eV, ε₁ is negative for one polarisation and positive for another. But to count as hyperbolic it has to be larger in size than ε₂ in both, and no such range is 0.05 eV wide. Within that stretch it comes nearest at 7.26 eV, where ε is −0.03 + 2.9i across c and 0.02 + 3.0i along c."]}, "run_times": {"this_property": ["r²SCAN single point with independent-particle optics (9 atoms, 648 k-points, 169 bands, k·p interpolation between the k-points): 2.5 min on 4 vCPUs (AMD EPYC)."]}}